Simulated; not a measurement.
{"formula": "Ag2HgSnTe2Se2", "space_group": "C2", "property": "point defect", "of": {"defect": "Te vacancy"}, "method": {"name": "DD-RSH-CAM supercell at one k-point, with the atoms held where r²SCAN+rVV10 left them after a search in PBEsol, and corrected for its size", "program": "VASP 6.6.1, with our DFT code for the band gap and the permittivities, and pydefect 0.10.1 for the correction", "known_error": "Seven anion vacancies' levels were 0.2 eV from measured ones on average."}, "notes": ["Those differ slightly, which adds to the error of any difference between the runs, and can by itself fail a check.", "The remaining notes are on the crystal's structure and ground state.", "r²SCAN+rVV10 puts Cu's and Ag's filled d levels too high, so such a compound's gap is typically 0.6 to 1.1 eV too narrow, and can close.", "With spin–orbit coupling a gap in r²SCAN+rVV10 is usually too narrow, so it needn't be nearer the real one than the gap without."], "caution": "Some of these results are doubtful; see the notes after them.", "values": {"host_band_gap_eV": 0.57, "stable_charges": [0], "further_charges_may_be_stable": true, "transition_levels": []}, "structure": {"cell": {"a": 13.912, "b": 6.209, "c": 6.188, "beta": 115.49}, "sites": [["Ag", "4c", 0.248, 0, 0.2865], ["Hg", "2a", 0, 0.5561, 0], ["Sn", "2b", 0, 0.0571, 0.5], ["Te", "4c", 0.1367, 0.7865, 0.861], ["Se", "4c", 0.1193, 0.2726, 0.3583]], "relaxed_in": "r²SCAN+rVV10", "starting_structure": "a calculated one from the Open Quantum Materials Database"}, "ground_state": {"method": "r²SCAN+rVV10", "program": "our DFT code", "energy_above_hull_meV_per_atom": 39, "magnetic_order": "none"}, "notes_on_the_results": {"notes": ["Charges from +2 to 0 were calculated, in a supercell of 48 atoms whose images lie 11.7 Å apart. There, at one mean-value k-point, away from Γ, VASP relaxed six defect structures with PBEsol, and then, with r²SCAN+rVV10, the best at each charge that the defect held. A relaxation stops, often at its first step in the second functional, once it is predicted to gain under 4 meV more in the first or 8 meV in the second, and that gain is counted. One that runs out of steps may have up to 50 meV left. The size correction (after Kumagai and Oba) uses a static permittivity taken as 14.1 to 17.1 by axis. In our DFT code's perturbation theory with r²SCAN a polar vibration is too near zero in frequency to fix the permittivity, and that vibration is taken as real and very soft. That functional gives this crystal a direct gap of only 0.13 eV, so the permittivity is a rough one, from a coarse k-mesh that avoids the points of high symmetry.", "VASP then ran DD-RSH-CAM on one of the defect's structures and on the perfect cell, with the atoms held. Those are the states that were stable in r²SCAN or might become so, and the hybrid hasn't tested any other charge. The valence-band top is the perfect cell's highest level, moved by r²SCAN's step from its k-point to the true top, and the gap of 0.6 eV is DD-RSH-CAM's by our DFT code. Spin–orbit coupling is left out, and may narrow that gap by up to a few tenths of an eV. DD-RSH-CAM's share of exact exchange falls from 100% at short range to 7% at long range, which is the inverse of the crystal's electronic permittivity, and is half way between at 0.4 Å.", "The defect is neutral at every Fermi level, with no level found in the gap. No positive state was found to be stable in the gap. No negative state was found to be stable in the gap.", "Counting from the valence-band top, the study from r²SCAN+rVV10's energies, in HSE06's gap of 0.5 eV, has no level in the gap.", "At a charge of 0, its 2 nearest Ag (at first 2.75 to 2.80 Å away) move by 0.2 to 0.8 Å outwards, its nearest Hg (at first 2.79 Å away) moves about 0.8 Å outwards, and its nearest Sn (at first 2.79 Å away) moves about 0.7 Å inwards.", "No run was made at a negative charge, since the search stops where PBEsol shows no level of the defect's own for more electrons, so such a state isn't ruled out.", "The remaining notes are on the crystal's structure and ground state.", "The crystal's relaxation moved far from the starting structure."]}, "run_times": {"this_property": ["Our DFT code, r²SCAN DFPT permittivity and Born charges with their ground state (8 atoms, 144 k-points, 648-point k-mesh for the density and further k-points of its own for the field's response): 2.3 min on 16 vCPUs (AMD EPYC).", "Our DFT code, RPA@r²SCAN dielectric matrix at one q-point with its ground state (8 atoms, 4 k-points, 1,006 empty bands, 150 eV screening cutoff): 18 s on 16 vCPUs (AMD EPYC).", "Our DFT code, DD-RSH-CAM single point, 2 runs (8 atoms, 60 k-points): 1.8 to 1.9 min each on 16 vCPUs (AMD EPYC).", "Our DFT code, DD-RSH-CAM's screened stand-in single point with band energies, 2 runs (8 atoms, 60 k-points): 1.9 min (bands at 1 k-point) and 2.1 min (bands at 5 k-points) on 16 vCPUs (AMD EPYC).", "Our DFT code, r²SCAN single point, 2 runs (8 atoms): 8 s (36 k-points) and 21 s (144 k-points) on 4 vCPUs (AMD EPYC).", "Our DFT code, r²SCAN single point with band energies (8 atoms, 96 k-points, bands at 141 k-points): 19 s on 16 vCPUs (AMD EPYC).", "Our DFT code, r²SCAN single point with band energies, 2 runs (8 atoms, 96 k-points, bands at 5 k-points): 23 to 25 s each on 4 vCPUs (AMD EPYC).", "Our DFT code, HSE06 single point with band energies, 2 runs (8 atoms, 60 k-points): 96 s (bands at 1 k-point) and 2.5 min (bands at 5 k-points) on 16 vCPUs.", "Our DFT code, HSE06 single point (8 atoms, 60 k-points): 2.1 min on 16 vCPUs (AMD EPYC).", "Our DFT code, r²SCAN single point with band energies (8 atoms, 75 k-points, bands at 4 k-points): 12 s on 4 vCPUs (AMD EPYC 9R45).", "Our DFT code, r²SCAN DFPT permittivity and Born charges with their ground state (8 atoms, 32 k-points): 10 min on 4 vCPUs (Intel Xeon 6975P-C).", "Our DFT code, r²SCAN DFPT Γ-point phonons with their ground state (8 atoms, 32 k-points): 97 s on 4 vCPUs (Intel Xeon 6975P-C).", "pydefect, finite-size charge corrections, 3 runs: 2 s each on 4 vCPUs, summing to 6 s.", "Its runs, timed or not, include those on the perfect crystal, and the semilocal search for the defect's structures."]}}